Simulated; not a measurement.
{"formula": "Mg14CoMnO16", "space_group": "Pmmm", "property": "magnetic ordering temperature, exchange couplings and magnons", "method": {"name": "r²SCAN linear response, with a classical Monte Carlo", "program": "The DFT code and UppASD 6.0.2"}, "notes": ["The spins are turned slightly, with all the electrons free to relax, and the energy is mapped on E = −Σ J e·e over pairs of unit vectors, so a positive J favours parallel spins.", "The magnons are from linear spin-wave theory without anisotropy.", "The response leaves out the U with which the crystal was relaxed.", "The Curie–Weiss temperature is much rougher than an ordering temperature, and can have the wrong sign where couplings compete.", "A coupling's neighbours are the number of such pairs that an atom of its first site has, on average.", "The remaining notes are on the crystal's structure and ground state.", "In our tests on oxides, the gap in r²SCAN with a U missed measured ones by 0.5 eV on average, and was about as often too wide as too narrow.", "r²SCAN+U can choose the wrong magnetic order, or give one to a crystal that really has none."], "caution": "Some of these results are doubtful; see the notes after them.", "values": {"neel_temperature_K": 134, "mean_field_temperature_K": 313, "curie_weiss_temperature_K": -277, "model_keeps_the_order": true, "magnon_bandwidth_meV": 60, "fastest_magnon_speed_km_per_s": 18, "slowest_magnon_speed_km_per_s": 0.82, "mean_spins_with_what_they_induce_μB": {"Co": 2.9, "Mn": 4.92}, "chief_couplings": [{"pair": "Co–Mn", "distance_Å": 4.22, "neighbours": 2, "spins": "opposed", "J_meV": -20.7}, {"pair": "Co–Co", "distance_Å": 4.23, "neighbours": 2, "spins": "opposed", "J_meV": -20.9}, {"pair": "Co–Co", "distance_Å": 8.45, "neighbours": 4, "spins": "parallel", "J_meV": 0.6}, {"pair": "Co–Co", "distance_Å": 8.45, "neighbours": 2, "spins": "parallel", "J_meV": 0.0}, {"pair": "Mn–Mn", "distance_Å": 4.23, "neighbours": 2, "spins": "opposed", "J_meV": -17.0}]}, "structure": {"cell": {"a": 4.226, "b": 8.458, "c": 8.45}, "sites": [["Mg", "1a", 0, 0, 0], ["Mg", "1c", 0, 0, 0.5], ["Mg", "2o", 0.5, 0.2501, 0], ["Mg", "2p", 0.5, 0.248, 0.5], ["Mg", "2s", 0.5, 0, 0.2496], ["Mg", "2t", 0.5, 0.5, 0.2477], ["Mg", "4u", 0, 0.2489, 0.2486], ["Co", "1e", 0, 0.5, 0], ["Mn", "1g", 0, 0.5, 0.5], ["O", "1b", 0.5, 0, 0], ["O", "1d", 0.5, 0, 0.5], ["O", "1f", 0.5, 0.5, 0], ["O", "1h", 0.5, 0.5, 0.5], ["O", "2m", 0, 0.2454, 0], ["O", "2n", 0, 0.2427, 0.5], ["O", "2q", 0, 0, 0.2493], ["O", "2r", 0, 0.5, 0.2456], ["O", "4v", 0.5, 0.2509, 0.25]], "relaxed_in": "r²SCAN+U (U = 2.3 eV on Co and 1.7 eV on Mn)", "starting_structure": "a calculated one from the Materials Project"}, "ground_state": {"method": "r²SCAN+U", "program": "dft", "energy_above_hull_meV_per_atom": 8, "magnetic_order": "antiferromagnetic"}, "notes_on_the_results": {"notes": ["In this calculation it is an insulator.", "All of one atom's couplings add up to: Co +85.3, Mn +75.9 meV. In such a sum each counts as positive where it favours this order. The model fades them out between 7 and 14 Å, and each sum is of the faded ones, though the chief couplings are given whole. In the model, parallel spins lie 79 meV per spin above this order, with the structure held.", "In the model this order is stable against every small turn, so no spiral, canting or other order lies lower.", "In one direction its order has next to no stiffness, since its layers or chains are hardly coupled or since couplings cancel, and a lone layer or chain of such spins never quite orders. So the Monte Carlo's figure is only an estimate: the temperature at which the order spreads across the finite sample that was simulated, or across one of its layers. Whether and where the real crystal orders would depend on its anisotropy and on quantum fluctuations, which are left out.", "The response is on a k-mesh of 36 points, with a smearing of 0.05 eV.", "With the same couplings, quantum spins that all had one S would have mean-field and Curie–Weiss temperatures (S + 1)/S times as large as these classical ones. But the model's moments differ in size, and if the real spins do too, no such factor holds.", "For Cr, Mn, Fe and Ni, r²SCAN's couplings are usually too strong (judging by Alaei et al., arXiv:2504.15764). Classical spins order too low, which partly hides that in the temperature.", "The remaining notes are on the crystal's structure and ground state.", "The lowest calculated mixture of competing phases rests on the fitted energy of Co, with which that metal's compounds are usually off by 0.1 eV for each of its atoms, and seldom by over 0.3. Alloys and other metal-rich compounds of Co are left out in r²SCAN+U, and one of them might lower the mixture."]}, "run_times": {"this_property": ["r²SCAN single point (64 atoms, 36 k-points, spin-polarised, light settings): 46 s on 16 vCPUs (AMD EPYC).", "r²SCAN single point with exchange couplings (64 atoms, 36 k-points, spin-polarised): 3.4 min on 16 vCPUs (Intel Xeon).", "UppASD, classical Heisenberg Monte Carlo temperature scan with the model's ground state and spin waves (4 spins and 156 couplings per cell, supercells of some thousands of spins): 2.4 min on 2 vCPUs (AMD EPYC).", "Together these used 71 vCPU-minutes."]}}